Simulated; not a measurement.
{"layers_of": "SiH3", "formula": "SiH3", "series": "Only the coverage changes.", "face": "W(110)", "about": "Part of a network of reactions for the thermal atomic layer deposition of W on itself. The slab was cut from the crystal at rev-vdW-DF2's lattice (a = 3.172 Å), and is 6.7 Å thick, with its lowest 50% of atoms held. In rev-vdW-DF2's tests of this slab with Cl, CO and an adatom, a finer k-mesh than the energies' moved an energy of adsorption by up to 0.04 eV (2.1%), a wider cell (where the site was the same) by 0.010 eV (0.5%), and more held layers by 0.02 eV (0.8%), where the percentages are of those energies' mean size.", "method": "Plane-wave PAW DFT in our DFT code. rev-vdW-DF2 made the structures and vibrations, from starts that learned potentials proposed, and r²SCAN+rVV10, optB88-vdW and RPBE are single points on those structures. optB88-vdW is close kin to rev-vdW-DF2, so their agreement shows little. RPBE has no dispersion, so it binds large fragments too weakly, to the slab and to each other. A star marks what is adsorbed. Energies are electronic, with no zero-point energy unless they say so. PET-MAD ran with D3 dispersion. The slab is W64, with its lowest 32 atoms held, in a cell of 1.14 nm² by 22.5 Å, with a dipole correction. Its k-mesh is 3×3 for structures and 3×3 for energies, which are extrapolated from a Gaussian smearing of 0.2 eV. Each energy had a search for lower electronic states. rev-vdW-DF2's also tested for a magnet, and the other methods have spin only where it found one. Each layer is the lowest that was found with every copy whole and touching the slab, and with no atom of the slab over about 1.8 Å from its site. It has to repeat with the cell, so an order that doesn't fit is missed. Copies may not come within bonding distance, of about 1.25 single bonds, except by metal, Si or B atoms, or as bare P. Nothing here tests a layer against breaking up, or against a compound of the film.", "known_errors": ["Against 9 binding energies of H, O and small molecules on Ru, Rh and Ir, derived from measurements, the mean absolute error was 0.33 eV (29% of the mean size) in rev-vdW-DF2, 0.49 (43%) in r²SCAN+rVV10, 0.33 (29%) in optB88-vdW and 0.29 (25%) in RPBE. In rev-vdW-DF2, all of them were too strong. RPBE's error is mostly that of NH₃ and two alkanes, which it binds too weakly or not at all. In rev-vdW-DF2, 7 differences between them of over 0.2 eV (0.61 on average) were 25% off, and 100% had the right sign. So rev-vdW-DF2 missed our pass mark (0.2 eV and 25%, with differences under 50% off and 85% right in sign). Trends between faces are barely tested. No measured case had a halogen, a precursor or a large ligand, or was on Mo or a compound.", "Against the 7 densest layers seen in vacuum on Ru and Rh, the mean absolute error was 0.10 of a layer (17% of the mean size) in rev-vdW-DF2, 0.14 (23%) in r²SCAN+rVV10, 0.10 (17%) in optB88-vdW and 0.08 (14%) in RPBE. Ours end where one more molecule binds by under 30 kT, partly at assumed temperatures, and Cl's and Br's were 56% and 31% too dense in rev-vdW-DF2, though slow sticking may limit the measured ones. Against 2 measured falls of binding with coverage on Ru, the mean absolute error was 0.18 eV (41% of the mean size) in rev-vdW-DF2, 0.15 (34%) in r²SCAN+rVV10, 0.18 (40%) in optB88-vdW and 0.07 (16%) in RPBE. So rev-vdW-DF2 met our pass mark (20% in the layers, and 0.2 eV and 50% in the falls). No measured case was of a large ligand, or on Mo or a compound.", "For 42 random fragments and faces, a search twice as long from another seed differed by 0.010 eV a copy on average over 216 counts (4% of their mean change with coverage), and 0.24 at worst, where no atom of the slab had moved by over 0.8 Å. Where one had, it was 0.037 eV a copy on average over 69 counts (11% of their mean change with coverage), and 0.23 at worst.", "In 54 random cases with no spin in the narrower cells, VASP's r²SCAN+rVV10 gave the changes in a copy's mean energy with coverage within 0.011 eV of this program's on average (2.4% of their mean size), and 0.05 eV at worst."], "search": "At each count the learned potential PET-MAD began 64 to 96 relaxations, of ordered and random arrangements and of changes to the lowest. Another learned potential also ranked the lowest, with short anneals. DFT relaxed up to 4 of each count, and a lower one may exist.", "reaction": "SiH4(g) → SiH3* + 0.5 H2(g)", "how_to_read": "A further copy's energy is the mean for those added since the row before. Structures have z from the clean slab's highest atom, and leave out H. Distances between copies leave out H. Only the last listed copy vibrates, with everything else still, and it needn't be a typical one.", "clean_face_in_rev-vdW-DF2": {"sides_Å": [[10.99, 0.0], [-3.66, 10.36]], "repeats_of_its_smallest_cell": 16, "work_function_eV": 5.02, "highest_atoms_Å": "W 0.00 0.00 -2.17; W -0.92 2.59 -2.17; W -1.83 5.18 -2.17; W -2.75 7.77 -2.17; W 2.75 0.00 -2.17; W 1.83 2.59 -2.17; W 0.92 5.18 -2.17; W 0.00 7.77 -2.17; W 5.49 0.00 -2.17; W 4.58 2.59 -2.17; W 3.66 5.18 -2.17; W 2.75 7.77 -2.17; W 8.24 0.00 -2.17; W 7.32 2.59 -2.17; W 6.41 5.18 -2.17; W 5.49 7.77 -2.17; W 0.92 1.30 0.00; W 0.00 3.88 0.00; W -0.92 6.47 0.00; W -1.83 9.06 0.00; W 3.66 1.30 0.00; W 2.75 3.88 0.00; W 1.83 6.47 0.00; W 0.92 9.06 0.00; W 6.41 1.29 0.00; W 5.49 3.89 0.00; W 4.58 6.47 0.00; W 3.66 9.06 0.00; W 9.16 1.29 0.00; W 8.24 3.88 0.00; W 7.32 6.47 0.00; W 6.41 9.06 0.00"}, "layers": [{"copies": 1, "per_nm²": 0.9, "each_further_copy_eV": {"rev-vdW-DF2": -2.32, "r²SCAN+rVV10": -2.69, "optB88-vdW": -2.13, "RPBE": -1.83, "range": "0.86 eV, 38% of their mean size (0.56 eV without RPBE)", "signs": "agree"}, "in_rev-vdW-DF2": {"copies_by_their_bonds": {"H to 1 W (×2); Si to 3 W": 1}, "bonds_to_the_slab_Å": {"H–W": "1.84 to 1.85", "Si–W": "2.50 to 2.58"}, "mean_bader_charge_e": -0.51, "work_function_eV": 4.88, "largest_move_of_a_slab_atom_Å": 0.11, "the_last_copy's_wavenumbers_cm-1": "186 215 342 400 519 537 594 882 1088 1532 1538 2138", "structure_Å": "Si 7.89 8.10 1.90"}}, {"copies": 2, "per_nm²": 1.8, "each_further_copy_eV": {"rev-vdW-DF2": -2.51, "r²SCAN+rVV10": -2.89, "optB88-vdW": -2.29, "RPBE": -1.97, "range": "0.92 eV, 38% of their mean size (0.60 eV without RPBE)", "signs": "agree"}, "mean_of_all_copies_eV": {"rev-vdW-DF2": -2.41, "r²SCAN+rVV10": -2.79, "optB88-vdW": -2.21, "RPBE": -1.9}, "in_rev-vdW-DF2": {"copies_by_their_bonds": {"H to 1 W (×2); Si to 3 W": 2}, "bonds_to_the_slab_Å": {"H–W": "1.85 to 1.86", "Si–W": "2.48 to 2.61"}, "to_the_nearest_other_copy_Å": "3.06", "mean_bader_charge_e": -0.46, "work_function_eV": 4.72, "largest_move_of_a_slab_atom_Å": 0.1, "the_last_copy's_wavenumbers_cm-1": "186 237 354 393 551 563 622 962 1101 1493 1541 2134", "structure_Å": "Si 7.89 8.08 1.91; Si 2.33 0.23 1.91"}}, {"copies": 3, "per_nm²": 2.6, "each_further_copy_eV": {"rev-vdW-DF2": -2.37, "r²SCAN+rVV10": -2.69, "optB88-vdW": -2.19, "RPBE": -1.81, "range": "0.88 eV, 39% of their mean size (0.50 eV without RPBE)", "signs": "agree"}, "mean_of_all_copies_eV": {"rev-vdW-DF2": -2.4, "r²SCAN+rVV10": -2.76, "optB88-vdW": -2.2, "RPBE": -1.87}, "in_rev-vdW-DF2": {"copies_by_their_bonds": {"H to 1 W (×2); Si to 3 W": 3}, "bonds_to_the_slab_Å": {"H–W": "1.85 to 1.86", "Si–W": "2.47 to 2.59"}, "to_the_nearest_other_copy_Å": "3.18 to 5.04", "mean_bader_charge_e": -0.47, "work_function_eV": 4.66, "largest_move_of_a_slab_atom_Å": 0.12, "the_last_copy's_wavenumbers_cm-1": "189 215 341 446 514 552 594 933 1142 1512 1520 2126", "structure_Å": "Si 3.21 5.41 1.91; Si 2.29 2.36 1.92; Si 5.02 10.12 1.90"}}, {"copies": 4, "per_nm²": 3.5, "each_further_copy_eV": {"rev-vdW-DF2": -2.82, "r²SCAN+rVV10": -3.25, "optB88-vdW": -2.58, "RPBE": -2.38, "range": "0.87 eV, 32% of their mean size (0.67 eV without RPBE)", "signs": "agree"}, "mean_of_all_copies_eV": {"rev-vdW-DF2": -2.5, "r²SCAN+rVV10": -2.88, "optB88-vdW": -2.3, "RPBE": -2.0}, "in_rev-vdW-DF2": {"copies_by_their_bonds": {"H to 1 W (×2); Si to 3 W": 4}, "bonds_to_the_slab_Å": {"H–W": "1.83", "Si–W": "2.52 to 2.56"}, "to_the_nearest_other_copy_Å": "3.60", "mean_bader_charge_e": -0.56, "work_function_eV": 4.49, "largest_move_of_a_slab_atom_Å": 0.12, "the_last_copy's_wavenumbers_cm-1": "130 236 350 364 394 504 639 925 956 1597 1598 2142", "structure_Å": "Si 5.85 7.51 1.94; Si 2.19 2.34 1.94; Si 8.80 5.43 1.94; Si 5.13 0.25 1.94"}}, {"copies": 5, "per_nm²": 4.4, "each_further_copy_eV": {"rev-vdW-DF2": -2.08, "r²SCAN+rVV10": -2.42, "optB88-vdW": -1.89, "RPBE": -1.38, "range": "1.04 eV, 54% of their mean size (0.53 eV without RPBE)", "signs": "agree"}, "mean_of_all_copies_eV": {"rev-vdW-DF2": -2.42, "r²SCAN+rVV10": -2.79, "optB88-vdW": -2.22, "RPBE": -1.87}, "in_rev-vdW-DF2": {"copies_by_their_bonds": {"H to 1 W (×2); Si to 3 W": 5}, "bonds_to_the_slab_Å": {"H–W": "1.82 to 1.86", "Si–W": "2.46 to 2.67"}, "to_the_nearest_other_copy_Å": "3.03 to 5.07", "mean_bader_charge_e": -0.48, "work_function_eV": 4.45, "largest_move_of_a_slab_atom_Å": 0.13, "the_last_copy's_wavenumbers_cm-1": "91 242 354 376 403 450 658 974 1046 1612 1624 2144", "structure_Å": "Si 3.18 5.42 1.93; Si 2.23 2.42 1.94; Si 7.69 2.26 1.92; Si 2.26 10.16 1.92; Si 7.98 7.96 1.94"}}, {"copies": 6, "per_nm²": 5.3, "each_further_copy_eV": {"rev-vdW-DF2": -2.0, "r²SCAN+rVV10": -2.2, "optB88-vdW": -1.82, "RPBE": -1.25, "range": "0.95 eV, 52% of their mean size (0.38 eV without RPBE)", "signs": "agree"}, "mean_of_all_copies_eV": {"rev-vdW-DF2": -2.35, "r²SCAN+rVV10": -2.69, "optB88-vdW": -2.15, "RPBE": -1.77}, "in_rev-vdW-DF2": {"copies_by_their_bonds": {"H to 1 W (×2); Si to 3 W": 5, "H to 1 W (×2); Si to 4 W": 1}, "bonds_to_the_slab_Å": {"H–W": "1.84 to 1.87", "Si–W": "2.45 to 3.17"}, "to_the_nearest_other_copy_Å": "3.00 to 3.68", "mean_bader_charge_e": -0.44, "work_function_eV": 4.46, "largest_move_of_a_slab_atom_Å": 0.12, "the_last_copy_is_bonded": "H to 1 W (×2); Si to 3 W", "the_last_copy's_wavenumbers_cm-1": "190 211 349 501 541 589 605 1079 1137 1477 1508 2106", "structure_Å": "Si 3.18 5.46 1.94; Si 4.79 2.34 1.93; Si 4.95 10.18 1.92; Si -0.63 2.26 1.94; Si -0.50 10.16 1.92; Si 8.79 5.58 1.94"}}, {"copies": 7, "per_nm²": 6.1, "each_further_copy_eV": {"rev-vdW-DF2": -0.9, "r²SCAN+rVV10": -1.12, "optB88-vdW": -0.68, "RPBE": -0.19, "range": "0.93 eV, 129% of their mean size (0.44 eV without RPBE)", "signs": "agree"}, "mean_of_all_copies_eV": {"rev-vdW-DF2": -2.14, "r²SCAN+rVV10": -2.46, "optB88-vdW": -1.94, "RPBE": -1.54}, "in_rev-vdW-DF2": {"copies_by_their_bonds": {"H to 1 W (×2); Si to 3 W": 6, "H to 1 W; Si to 2 W": 1}, "bonds_to_the_slab_Å": {"H–W": "1.81 to 1.87", "Si–W": "2.45 to 2.82"}, "to_the_nearest_other_copy_Å": "2.98 to 3.44", "mean_bader_charge_e": -0.39, "work_function_eV": 4.36, "largest_move_of_a_slab_atom_Å": 0.13, "the_last_copy_is_bonded": "H to 1 W (×2); Si to 3 W", "the_last_copy's_wavenumbers_cm-1": "191 250 356 452 567 588 675 1111 1219 1451 1560 2153", "structure_Å": "Si 6.88 2.87 1.93; Si 1.32 4.75 1.92; Si -2.36 10.78 2.32; Si 4.89 10.09 1.92; Si 5.14 0.39 1.95; Si 3.29 7.57 1.93; Si 8.59 7.37 1.94"}}, {"copies": 8, "per_nm²": 7.0, "each_further_copy_eV": {"rev-vdW-DF2": 0.75, "r²SCAN+rVV10": 0.59, "optB88-vdW": 1.22, "RPBE": 1.58, "range": "0.99 eV, 96% of their mean size (0.63 eV without RPBE)", "signs": "agree"}, "mean_of_all_copies_eV": {"rev-vdW-DF2": -1.78, "r²SCAN+rVV10": -2.08, "optB88-vdW": -1.55, "RPBE": -1.15}, "in_rev-vdW-DF2": {"copies_by_their_bonds": {"H to 1 W (×2); Si to 4 W": 8}, "bonds_to_the_slab_Å": {"H–W": "1.84 to 1.87", "Si–W": "2.44 to 3.12"}, "to_the_nearest_other_copy_Å": "3.05", "mean_bader_charge_e": -0.4, "work_function_eV": 3.73, "largest_move_of_a_slab_atom_Å": 0.2, "the_last_copy's_wavenumbers_cm-1": "185 261 356 569 578 599 635 905 1295 1474 1521 2129", "structure_Å": "Si 0.46 -0.03 1.92; Si 0.46 7.74 1.92; Si 4.12 5.15 1.92; Si 4.77 2.16 1.92; Si 8.43 7.35 1.92; Si 1.10 4.76 1.92; Si 7.79 2.56 1.92; Si 4.77 9.93 1.92"}}], "denser_layers": "With 9 copies PET-MAD's relaxations left no such layer: a copy broke up (32 starts). DFT didn't try that count. So the last row is where the search ended, and a real layer may saturate before or after it.", "unevenness": "In rev-vdW-DF2 these counts lie above patches of a thinner and a denser layer: 2 (0.18 eV a cell), 3 (0.32 eV a cell). Either the copies gather into islands, or the cell or the search missed a lower arrangement.", "lower_structures": ["In rev-vdW-DF2, with 6 in the cell, a start in which a copy broke up ended 0.20 eV a cell lower, so that layer is at best metastable.", "In rev-vdW-DF2, with 7 in the cell, a start in which a copy broke up ended 0.68 eV a cell lower, so that layer is at best metastable.", "In rev-vdW-DF2, with 8 in the cell, a start in which a copy broke up ended 3.42 eV a cell lower, so that layer is at best metastable."], "whether_the_methods_agree_on_further_copies": {"margin_eV": 0.05, "on_each_member's_sign": {"agree": 8, "disagree": 0}, "on_each_pair's_order": {"agree": 27, "disagree": 0, "too_close_to_tell": 1}}, "run_times": ["a search for a fragment's layers with the learned potential PET-MAD (100 atoms): 2,064 s on 16 vCPUs (Intel Xeon).", "anneals by molecular dynamics, and relaxations with a learned potential, and not DFT, 8 runs (68 to 96 atoms): 80 to 149 s each on one shared H100.", "relaxations with a learned potential, and not DFT, 8 runs (68 to 96 atoms): 1 s each on one shared H100.", "rev-vdW-DF2 relaxation of a slab in our DFT code, 32 runs (64 to 96 atoms): 53 to 724 s each on 16 vCPUs (AMD EPYC, Intel Xeon).", "rev-vdW-DF2 single point on a slab in our DFT code, with a search for lower electronic states, 10 runs (64 to 96 atoms): 35 to 653 s each on 16 vCPUs (AMD EPYC, Intel Xeon).", "r²SCAN+rVV10 single point on a slab in our DFT code, with a search for lower electronic states, 9 runs (64 to 96 atoms): 116 to 598 s each on 16 vCPUs (AMD EPYC, Intel Xeon).", "optB88-vdW single point on a slab in our DFT code, with a search for lower electronic states, 9 runs (64 to 96 atoms): 44 to 90 s each on 16 vCPUs (AMD EPYC, Intel Xeon).", "RPBE single point on a slab in our DFT code, with a search for lower electronic states, 9 runs (64 to 96 atoms): 33 to 134 s each on 16 vCPUs (AMD EPYC, Intel Xeon).", "rev-vdW-DF2 force constants of an adsorbate by finite differences in our DFT code, 8 runs (68 to 96 atoms): 476 to 1,569 s each on 16 vCPUs (AMD EPYC, Intel Xeon)."]}